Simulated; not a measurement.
{"formula": "Rb3CoF6", "space_group": "C2/m", "property": "Bader charges", "method": {"name": "r²SCAN+U (U = 2.3 eV on Co), with Bader's analysis of the density", "program": "our DFT code", "known_error": "In our tests on over 100 crystals, our DFT code's and VASP's mean charges of an element differed by 0.01 e in the median, and by about 0.3 e at most, in perchlorates, where our DFT code's match a calculation with all the electrons."}, "notes": ["A Bader charge is not an oxidation state: in a salt it's usually smaller, and in an alloy it also counts how the atoms share the space.", "Our own script averages the atoms' charges, and gives any maximum of the density on a bond between two like atoms of a non-metal or metalloid to those atoms.", "The remaining notes are on the crystal's structure and ground state.", "In our tests on five chlorides and bromides, the gap in r²SCAN with a U was up to 1.5 eV too narrow. We have tested no fluoride, whose gap may be several eV too narrow.", "r²SCAN+U can choose the wrong magnetic order, or give one to a crystal that really has none.", "With a U, an order of the d orbitals can distort a crystal far more than it really does."], "structure": {"cell": {"a": 10.782, "b": 6.225, "c": 6.488, "beta": 123.04}, "sites": [["Rb", "2a", 0, 0, 0], ["Rb", "4i", 0.2416, 0, 0.7348], ["Co", "2d", 0, 0.5, 0.5], ["F", "4i", 0.2958, 0, 0.2163], ["F", "8j", 0.0475, 0.2803, 0.3483]], "relaxed_in": "r²SCAN+U (U = 2.3 eV on Co)", "starting_structure": "a calculated one from the Materials Cloud three-dimensional crystals database, as copied in the data set Massive Atomic Diversity"}, "values": {"mean_charges_e": {"Rb": 0.91, "Co": 1.99, "F": -0.79}, "mean_basin_volumes_Å3": {"Rb": 25.9, "Co": 7.2, "F": 16.2}}, "ground_state": {"method": "r²SCAN+U", "program": "our DFT code", "energy_above_hull_meV_per_atom": 0, "magnetic_order": "antiferromagnetic"}, "notes_on_the_results": {"notes": ["The remaining notes are on the crystal's structure and ground state.", "The crystal's relaxation began in space group Fm-3m with 10 atoms in the primitive cell, and didn't keep that symmetry."]}, "run_times": {"this_property": ["Our DFT code, r²SCAN+U single point with Bader charges (20 atoms, 108 k-points, spin-polarised): 24 s on 16 vCPUs (AMD EPYC)."]}}